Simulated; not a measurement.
{"formula": "C20H18F8I2N4O2", "space_group": "P-1", "property": "relaxed structure and formation energy", "method": {"name": "r²SCAN+rVV10", "program": "dft", "known_error": "On molecular and organic crystals with hydrogen in our tests, none with a Hubbard U, it put 14 formation energies 0.1 eV per atom below their measured enthalpies, and made volumes 5% too small, on average. Its competing phases and elements may have used any of our builds. Put on one zero, their energies agreed within 0.13 meV per atom in nine of ten, but about one magnetic run in fifty ended in another state."}, "notes": ["The values with spin–orbit coupling rest on a further run, with no atom moved. All the others leave it out.", "The hull is built from a list of measured and predicted phases of these elements, in the same method. Most of those were relaxed by a learned potential and then loosely by DFT, which in a few left the potential's cell as it was.", "The formation energy leaves out zero-point energy, which matters with so much hydrogen, and in our tests those of compounds rich in N–H bonds lay 0.06 to 0.19 eV per atom below their measured enthalpies.", "The cohesive energy is relative to free atoms, and not to free molecules.", "An organic compound can lie far above the hull and still keep, since its bonds change only over high barriers.", "The groups are judged by their atoms' distances, and leave out bonds to metals.", "A label such as C1 counts that element's sites, in the structure's order.", "The formation energy is relative to graphite, H₂ molecules, O₂ molecules, N₂ molecules, solid I₂ and F₂ molecules.", "Our list of phases has no other structure of this formula, so none was compared.", "In a crystal of molecules, the gap in r²SCAN+rVV10 was typically 35 to 45% narrower than by G₀W₀ in our tests."], "structure": {"cell": {"a": 4.893, "b": 10.611, "c": 11.957, "alpha": 69.65, "beta": 90.09, "gamma": 88.23}, "sites": [["C", "2i", 0.0224, 0.4613, 0.3469], ["C", "2i", 0.0265, 0.5615, 0.5195], ["C", "2i", 0.2217, 0, 0.8123], ["C", "2i", 0.276, 0.1755, 0.9031], ["C", "2i", 0.3672, 0.1087, 0.8179], ["C", "2i", 0.3588, 0.9092, 0.342], ["C", "2i", 0.4055, 0.3192, 0.0148], ["C", "2i", 0.4188, 0.8454, 0.2611], ["C", "2i", 0.4602, 0.5453, 0.035], ["C", "2i", 0.4867, 0.983, 0.6597], ["H", "2i", 0.0559, 0.9613, 0.8736], ["H", "2i", 0.1835, 0.3322, 0.0148], ["H", "2i", 0.1957, 0.8761, 0.4056], ["H", "2i", 0.2372, 0.5609, 0.0325], ["H", "2i", 0.3034, 0.7602, 0.2604], ["H", "2i", 0.331, 0.7788, 0.0729], ["H", "2i", 0.4806, 0.5031, 0.8712], ["H", "2i", 0.4711, 0.0713, 0.4007], ["H", "2i", 0.4721, 0.267, 0.1074], ["O", "2i", 0.0322, 0.1746, 0.9314], ["N", "2i", 0.2811, 0.9382, 0.7352], ["N", "2i", 0.4686, 0.2364, 0.9433], ["I", "2i", 0.0753, 0.7181, 0.6947], ["F", "2i", 0.1396, 0.3348, 0.5458], ["F", "2i", 0.1384, 0.4341, 0.7205], ["F", "2i", 0.2842, 0.4944, 0.3206], ["F", "2i", 0.2884, 0.596, 0.4951]], "relaxed_in": "r²SCAN+rVV10", "before_relaxation": {"source": "a measured one from the Crystallography Open Database", "space_group": "P-1", "cell": {"a": 4.977, "b": 10.655, "c": 12.169, "alpha": 71.07, "beta": 88.86, "gamma": 86.92}, "sites": [["C", "2i", 0.0144, 0.4593, 0.3496], ["C", "2i", 0.0258, 0.5606, 0.5203], ["C", "2i", 0.2232, 0.0022, 0.8136], ["C", "2i", 0.2744, 0.179, 0.904], ["C", "2i", 0.3635, 0.11, 0.8187], ["C", "2i", 0.3683, 0.9126, 0.3399], ["C", "2i", 0.4082, 0.3202, 0.0153], ["C", "2i", 0.4284, 0.8472, 0.2601], ["C", "2i", 0.4647, 0.5466, 0.035], ["C", "2i", 0.4821, 0.9814, 0.6626], ["H", "2i", 0.0801, 0.9727, 0.867], ["H", "2i", 0.2109, 0.3349, 0.0206], ["H", "2i", 0.2275, 0.8849, 0.395], ["H", "2i", 0.2667, 0.5614, 0.0366], ["H", "2i", 0.3283, 0.774, 0.2593], ["H", "2i", 0.37, 0.776, 0.072], ["H", "2i", 0.4735, 0.496, 0.8839], ["H", "2i", 0.4752, 0.0637, 0.3917], ["H", "2i", 0.4775, 0.2751, 0.0948], ["O", "2i", 0.035, 0.183, 0.9321], ["N", "2i", 0.28, 0.9384, 0.7374], ["N", "2i", 0.4663, 0.2356, 0.9443], ["I", "2i", 0.0791, 0.7154, 0.6934], ["F", "2i", 0.1417, 0.337, 0.5396], ["F", "2i", 0.1488, 0.4373, 0.7117], ["F", "2i", 0.2685, 0.4918, 0.3197], ["F", "2i", 0.2805, 0.5955, 0.4912]]}}, "values": {"formation_energy_eV_per_atom": -0.438, "energy_above_hull_meV_per_atom": 309, "cohesive_energy_eV_per_atom": 4.72, "band_gap_eV": 3.73, "gap_is_direct": false, "least_direct_gap_eV": 3.74, "density_g_per_cm3": 2.15, "volume_Å3_per_atom": 10.77, "magnetic_order": "none", "formation_energy_with_spin_orbit_eV_per_atom": -0.437, "band_gap_with_spin_orbit_eV": 3.72, "least_direct_gap_with_spin_orbit_eV": 3.74, "covalent_groups_of_non_metals_per_formula_unit": {"C4F8I2": 1, "C16H18N4O2": 1}, "dimensions_of_bonding": 0, "is_polar": false, "nearest_neighbours_Å": {"H–N": 1.02, "C–H": 1.08, "C–O": 1.24, "C–N": 1.33, "C–F": 1.35, "C–C": 1.39, "C–I": 2.19}, "neighbours": {"C1": "2 F at 1.35 Å (108° apart), 1 C at 1.55 Å and 1 I at 2.19 Å", "C2": "2 F at 1.35 Å (109° apart) and 2 C at 1.55 and 1.56 Å", "C3 and C10": "1 H at 1.08 to 1.09 Å, 1 N at 1.33 to 1.34 Å and 1 C at 1.39 to 1.40 Å (N–C–C 123°)", "C4": "1 O at 1.24 Å, 1 N at 1.34 Å and 1 C at 1.49 Å", "C5": "3 C (1 at 1.39, 1 at 1.40 and 1 at 1.49 Å)", "C6 and C8": "1 H at 1.08 Å and 2 C at 1.39 Å (C–C–C 119°)", "C7": "2 H at 1.09 and 1.10 Å (107° apart), 1 N at 1.45 Å and 1 C at 1.52 Å (N–C–C 111°)", "C9": "2 H at 1.09 and 1.10 Å (107° apart) and 2 C at 1.52 Å (C–C–C 112°)", "H1, H2, H3, H4, H5, H7, H8 and H9": "1 C at 1.08 to 1.10 Å", "H6": "1 N at 1.02 Å, facing 1 O at 1.83 Å (N–H···O 168°)", "O": "1 C at 1.24 Å", "N1": "2 C at 1.33 and 1.34 Å (119° apart)", "N2": "1 H at 1.02 Å and 2 C at 1.34 and 1.45 Å (C–N–C 123°)", "I": "1 C at 2.19 Å", "F1, F2, F3 and F4": "1 C at 1.35 Å"}, "lowest_mixture_of_other_formulas": [{"formula": "NH4HF2", "space_group": "Pmna", "share_of_atoms": 0.395, "formation_energy_eV_per_atom": -1.183, "structure_is_from": "the Materials Project"}, {"formula": "C", "share_of_atoms": 0.352}, {"formula": "NH4(HF)3F", "space_group": "R3c", "share_of_atoms": 0.148, "formation_energy_eV_per_atom": -1.365, "structure_is_from": "the Materials Project"}, {"formula": "CO2", "space_group": "Pa-3", "share_of_atoms": 0.056, "formation_energy_eV_per_atom": -1.384, "structure_is_from": "the Materials Project"}, {"formula": "I2", "share_of_atoms": 0.037}, {"formula": "N2", "space_group": "P4_2/mnm", "share_of_atoms": 0.012, "formation_energy_eV_per_atom": -0.047, "structure_is_from": "the Materials Project"}], "energy_above_that_mixture_meV_per_atom": 309}, "measured": ["Measured at 100 K: a = 4.977 Å, b = 10.655 Å, c = 12.169 Å, α = 71.07°, β = 88.86° and γ = 86.92° (CrystEngComm, 2014; COD 7218327). The relaxed volume is 4.6% smaller. In the measured cell, the relaxed fractional coordinates put every atom but H within 0.12 Å of its measured place, and every H within 0.21 Å. A measured place of H is often rough, above all where it was found with X-rays, which hardly see H and put it too near the atom that it is bonded to."], "notes_on_the_results": {"notes": ["DFT reaches this structure both by itself and after a learned potential has taken the relaxation's first steps. No distortion of lower symmetry was looked for, except any that an order of spins or orbitals brings, so the crystal may be unstable against one.", "The strongest bonds, judged by their lengths, form separate C₁₆H₁₈O₂N₄ and C₄I₂F₈ groups, and the shortest contact between those is H–O at 1.83 Å. That joins two of one kind of part, and not parts of different kinds. Between atoms other than H it is N–I at 2.76 Å.", "No moments survive from a start with parallel spins.", "The band gap is indirect, from Γ to the zone-boundary point k = (0, 0.5, 0.5). The least direct gap lies at the zone-boundary point k = (0, 0, 0.5). Here k is in the reciprocal axes of the conventional cell."]}, "run_times": {"relaxation_and_ground_state": ["The learned potential PET-MAD, first guess at the structure, which DFT may not use (54 atoms): 46 s on 4 vCPUs (AMD EPYC).", "r²SCAN+rVV10 single point, 3 runs (54 atoms): from 9 s (12 k-points) to 28 s (16 k-points, spin-polarised) on 16 vCPUs, summing to 54 s.", "r²SCAN+rVV10 relaxation, 5 runs (54 atoms): from 13 s (16 k-points, 2 steps) to 2.7 min (16 k-points, 15 steps) on 16 vCPUs (Intel Xeon), summing to 4.7 min.", "r²SCAN+rVV10 single point with band energies, 2 runs (54 atoms, 16 k-points): 16 s (bands at 38 k-points) and 53 s (bands at 79 k-points) on 16 vCPUs (Intel Xeon).", "r²SCAN+rVV10+SOC single point with band energies (54 atoms, 12 k-points, bands at 12 k-points): 20 s on 16 vCPUs (AMD EPYC).", "Together these used 1.9 vCPU-hours."]}}